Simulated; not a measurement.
{"formula": "C13H22N2O2", "space_group": "P-1", "property": "spin–orbit splittings at the band edges", "method": {"name": "r²SCAN with spin–orbit coupling", "program": "dft", "known_error": "In our tests on 11 semiconductors with no atom heavier than tellurium, r²SCAN's split-off energies were typically 5% under the measured ones (in Carrier and Wei, arXiv:cond-mat/0403409), while its gaps are usually too narrow, and its spin splittings have had only one test against measurement (Sakano et al., arXiv:1205.3005)."}, "notes": ["The bands, and so the gap, were made self-consistent with spin–orbit coupling, with no atom moved.", "The crystal has an inversion, which with time reversal keeps every level twofold, so no band's spins are split.", "Coordinates of k are in the reciprocal axes of the conventional cell.", "The remaining notes are on the crystal's structure and ground state.", "In a crystal of molecules, the gap in r²SCAN+rVV10 was typically 35 to 45% narrower than by G₀W₀ in our tests."], "structure": {"cell": {"a": 4.888, "b": 11.368, "c": 12.426, "alpha": 62.2, "beta": 83.63, "gamma": 82.28}, "sites": [["C", "2i", 0.0147, 0.3087, 0.1452], ["C", "2i", 0.0225, 0.092, 0.1314], ["C", "2i", 0.06, 0.1566, 0.2114], ["C", "2i", 0.226, 0.2724, 0.9282], ["C", "2i", 0.2285, 0.2758, 0.7309], ["C", "2i", 0.2306, 0.1241, 0.0231], ["C", "2i", 0.2653, 0.3805, 0.5029], ["C", "2i", 0.3588, 0.359, 0.9674], ["C", "2i", 0.3836, 0.8563, 0.4837], ["C", "2i", 0.4033, 0.2815, 0.6203], ["C", "2i", 0.4233, 0.3802, 0.3903], ["C", "2i", 0.4505, 0.1412, 0.6288], ["C", "2i", 0.4661, 0.2397, 0.4014], ["H", "2i", 0.0177, 0.6511, 0.7894], ["H", "2i", 0.0093, 0.3125, 0.9106], ["H", "2i", 0.0329, -0.0166, 0.1858], ["H", "2i", 0.0868, 0.8804, 0.7094], ["H", "2i", 0.0555, 0.3533, 0.5085], ["H", "2i", 0.1715, 0.6596, 0.9069], ["H", "2i", 0.1863, 0.8755, 0.9025], ["H", "2i", 0.1795, 0.8231, 0.489], ["H", "2i", 0.1863, 0.0711, 0.9738], ["H", "2i", 0.2669, 0.1277, 0.2468], ["H", "2i", 0.244, 0.4807, 0.4956], ["H", "2i", 0.2489, 0.1048, 0.6363], ["H", "2i", 0.264, 0.2046, 0.4067], ["H", "2i", 0.3146, 0.4496, 0.3087], ["H", "2i", 0.334, 0.4401, 0.0807], ["H", "2i", 0.347, 0.9571, 0.4757], ["H", "2i", 0.3739, 0.5824, 0.6214], ["H", "2i", 0.4405, 0.0868, 0.0542], ["H", "2i", 0.3941, 0.688, 0.3788], ["H", "2i", 0.4218, 0.7593, 0.6801], ["H", "2i", 0.4443, 0.9267, 0.2881], ["H", "2i", 0.4304, 0.7032, 0.1997], ["O", "2i", 0.0213, 0.7397, 0.2557], ["O", "2i", 0.4366, 0.5822, 0.092], ["N", "2i", 0.2513, 0.3708, 0.066], ["N", "2i", 0.3639, 0.2852, 0.8146]], "relaxed_in": "r²SCAN+rVV10", "starting_structure": "a measured one from the Crystallography Open Database"}, "values": {"r²SCAN_gap_without_the_coupling_eV": 4.89, "r²SCAN_gap_with_the_coupling_eV": 4.89, "valence_top_at": "near k = (0.5, 0.17, 0.33)", "conduction_bottom_at": "zone-boundary point k = (0, 0.5, 0.5)", "valence_spin_splitting_meV": 0, "valence_spin_splitting_coefficient_α_eV_Å": 0, "conduction_spin_splitting_meV": 0, "conduction_spin_splitting_coefficient_α_eV_Å": 0}, "ground_state": {"method": "r²SCAN+rVV10", "program": "dft", "energy_above_hull_meV_per_atom": 86, "magnetic_order": "none"}, "notes_on_the_results": {"notes": ["Without the coupling, neither edge is a threefold level that lies clear of the other bands, so no split-off energy is given.", "The remaining notes are on the crystal's structure and ground state.", "Its volume ends 8% smaller than in the measured structure from which it began. The calculation leaves out thermal and zero-point expansion."]}, "run_times": {"this_property": ["r²SCAN single point, 2 runs (78 atoms): 10 s (16 k-points) and 11 s (72 k-points) on 16 vCPUs.", "r²SCAN single point with band energies, 3 runs (78 atoms, 16 k-points): from 7 s (bands at 15 k-points) to 27 s (bands at 70 k-points) on 16 vCPUs, summing to 50 s.", "r²SCAN+SOC single point with band energies (78 atoms, 16 k-points, with a search for the band edges over many further k-points): 17 s on 16 vCPUs (AMD EPYC).", "Together these used 23 vCPU-minutes."]}}